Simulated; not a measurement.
{"formula": "Pd5Si2", "space_group": "C2/c", "property": "phonon-limited electrical resistivity", "method": {"name": "Harmonic phonons and their coupling to the electrons by linear response in r²SCAN, without spin–orbit coupling, and then the Boltzmann equation, whose result our own script scales to the converged plasma energy", "program": "dft", "known_error": "In our tests it gave 0.35 to 1.6 times the measured resistivities of 37 compounds, and typically 0.85 times."}, "notes": ["The mesh of phonons stands for a supercell 11 Å wide. The electrons' smearing of 0.4 eV, with which the phonons were calculated, can hide a weak charge-density wave. For the sums over the Fermi surface, the phonons and their coupling were interpolated onto a much denser mesh.", "The resistivity that is given without an axis is the inverse of the conductivity's mean over directions, the mean free path is a mean too, and the plasma energy a root mean square.", "The mean free path isn't scaled to the converged plasma energy, and its convergence with the mesh for the Fermi surface wasn't checked. With an eighth of the points on the mesh for the Fermi surface, the resistivity comes out within 1%, and the wire's differs by under 1%. The full mesh's density of states is within 3% of the converged one. The phonons' own mesh wasn't refined. At q = (0, 0, 0.5), q = (0.5, 0.5, 0), q = (0.5, 0.5, −0.5) and q = (1, 0, 0) in the reciprocal axes of the cell that is given, where a distortion would double the primitive cell, the phonons are merely interpolated, so an instability there could be missed.", "In our tests on 20 superconductors, λ in r²SCAN was typically 1.5 times the value inferred from experiment."], "values": {"resistivity_300K_microohm_cm": 28, "principal_resistivity_300K_microohm_cm": [26, 28, 32], "directions_of_principal_resistivity": ["at 23° to a", "at 31° to c", "along b"], "resistivity_rise_300K_percent_per_K": 0.35, "resistivity_77K_microohm_cm": 5.6, "resistivity_of_8nm_wire_along_best_of_three_axes_300K_microohm_cm": 51, "current_weighted_mean_free_path_300K_nm": 7.4, "drude_lifetime_300K_fs": 11, "electronic_thermal_conductivity_by_wiedemann_franz_300K_W_per_m_K": 26, "plasma_energy_eV": 3.9, "principal_plasma_energy_eV": [3.7, 3.9, 4.0], "directions_of_principal_plasma_energy": ["along b", "at 25° to c", "at 32° to a"], "root_mean_square_fermi_speed_1e6_m_per_s": 0.52, "states_of_both_spins_at_fermi_level_per_eV_per_atom": 0.31, "electron_phonon_coupling_lambda": 0.38, "transport_electron_phonon_coupling": 0.37, "phonon_energy_below_which_half_of_the_transport_coupling_lies_meV": 9.1, "phonon_energy_below_which_half_of_the_resistivity_at_77K_lies_meV": 7.9}, "structure": {"cell": {"a": 12.935, "b": 5.787, "c": 5.549, "beta": 97.68}, "sites": [["Pd", "4e", 0, 0.0423, 0.25], ["Pd", "8f", 0.0907, 0.3716, 0.9615], ["Pd", "8f", 0.2213, 0.0698, 0.3038], ["Si", "8f", 0.1115, 0.2352, 0.5655]], "relaxed_in": "r²SCAN", "starting_structure": "a calculated one from the Alexandria database"}, "ground_state": {"method": "r²SCAN", "program": "dft", "energy_above_hull_meV_per_atom": 40, "magnetic_order": "none"}, "notes_on_the_results": {"notes": ["In μΩ cm, the resistivity is 1207 times the transport coupling, λ_tr, over the square of the plasma energy in eV, times 0.97 for how fully 300 K excites the phonons, and times 0.98 for the rest: the current favours the states that scatter least, and the bands change within kT of the Fermi level. The rise with temperature and the value at 77 K are by Ziman's formula, which at 77 K lay 10 to 80% above the full Boltzmann equation in our tests.", "The wire is a square one along a, the best of three directions at right angles, whose walls scatter every electron diffusely. Wires in other directions may differ: in our two tests on cubic metals, they gave up to 7% more in NiAl, and about twice as much in ReO₃."]}, "run_times": {"this_property": ["r²SCAN single point (14 atoms, 48 k-points): 14 s on 4 vCPUs (Intel Xeon).", "r²SCAN single point (14 atoms, 420 k-points): 25 s on 16 vCPUs (Intel Xeon).", "r²SCAN relaxation (14 atoms, 192 k-points, 3 steps): 15 s on 16 vCPUs (Intel Xeon).", "r²SCAN DFPT electron–phonon coupling with its ground state, Boltzmann resistivity and Eliashberg equations (14 atoms, 162 k-points, 6-point q-mesh, 3,072-point fine k- and q-mesh): 76 min on 60 vCPUs (Intel Xeon).", "Together these used 77 vCPU-hours."]}}